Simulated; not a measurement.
{"material": "amorphous SiO₂/largely crystalline HfO₂ with an oxide layer of Tc, at 10.9×10¹⁴ cations/cm²", "family": "thinner and thicker dipole layers between amorphous silica and largely crystalline hafnia", "design": {"dopant": "Tc", "codopant": null, "share": 50, "cations": 12}, "added_cations_1e14_per_cm2": {"Tc": 10.88}, "method": "Learned potentials made this structure. NEP89 quenched the two films, and PET-MAD relaxed them, and then, with every mass set to 25 u, melted the middle of the stack at 5000 K, held it at 3200 K for 4.5 ps, cooled it to 1400 K in 9 ps and then to 100 K, and relaxed it. r²SCAN at 500 eV (PAW, Γ point, dipole correction) then relaxed it for up to 12 steps, towards 0.12 eV/Å. Atoms tagged 0 stayed where the potentials put them, and those tagged 2 moved as one body. The undoped stacks' and crystalline oxides' values were calculated beforehand in the DFT code, with the same PAW files. A threshold shift is the vacuum step of a blank, which is the same stack with a layer of HfO₂, less this stack's. In trials with Tc alone, at eight cations a cell, no chain of bonds joined the silica to the hafnia in 8 of 11 cells. The shift of such a cell is that of two separate faces with the oxide between them, and not of a bonded gate stack. The blank's layer has as many cations as this one. What HSE06 adds to the blank is taken from a blank with eight. No cell was tested for whether bonds still join the silica to the hafnia.", "check_against_measurements": "At this dose the method failed its check. With La, Al and Y, mean shifts from the blank were 0.37 V off, where predicting no shift gives 0.29, though the three came out in the measured order. From the stack with no layer, which wasn't the check's zero, they were 0.20 V off. The measured values were interpolated or scaled from other doses, and the other elements and quantities are unchecked at this one. No measured shift was compared for Tc.", "limits": "There is no silicon channel, gate metal or fixed charge, and the layer was put at the interface by hand. The potentials have no explicit long-range electrostatics. PET-MAD's energies favour large dipoles more than r²SCAN's do, so it probably exaggerates differences between layers. The slab's free faces can set its gap. The melt's height is fixed by an assumed volume for each oxide, which the added thickness mostly repeats.", "note": "This is one small glass. Its step scatters from glass to glass by 0.6 to 1.2 V, depending on the layer, so only the mean of many is a prediction. A state's shares are as the DFT code divides it among the atoms, and another division would give other shares.", "zero_of_the_shifts": "The blank only adds HfO₂ to HfO₂, which should shift nothing, yet its vacuum step lies 0.41 ± 0.05 V from that of the stack with no layer, for an unknown cause. So the zero of these shifts is unsure by about that much, and those from the blank were mostly more negative than the measured ones.", "left_out_of_the_mean_because": "the gap was under 0.2 eV", "r2SCAN": {"vacuum_step_hafnia_less_silica_eV": -1.679, "slab_gap_eV": 0.005, "highest_filled_state_shares": {"Si": 0.0, "O": 0.45, "Hf": 0.03, "Tc": 0.52}, "lowest_empty_state_shares": {"Si": 0.02, "O": 0.43, "Hf": 0.0, "Tc": 0.54}, "threshold_shift_V": -0.436, "largest_force_left_eV_per_angstrom": 1.824, "dopants": {"Tc": {"effective_coordination_number": 3.73, "oxygen_bond_angstrom": 1.712, "share_of_its_oxygens_on_Si": 0.13, "share_of_its_oxygens_on_Hf": 0.21}}, "Si_O_Si_bridges": 44, "oxygens_on_one_Si": 8, "O_O_bonds": 1}, "structure_from_the_learned_potentials": {"cell_angstrom": [10.5, 10.5, 35.0], "elements": "Si O Si O Si O Si Si O O O Si O Si O O O Si O O O O Si O Si O O O O Si O O O O O O Si Si Si Si Si O O O O O Si O O O O O O O O O Si O O O Si Si O O O Si O Si O O Si Si O O Hf Hf O O Hf O Hf O O O O Hf Hf O Hf O Hf O O Hf O O O O O Hf O Hf O O O O Hf O O O O Hf O O Hf O O Hf Hf O O Hf O Hf Hf O Hf O O O Hf O O O Hf O O O O O O Hf Hf O O O O O Tc O O O O O O Tc O Tc O Tc O O O O O O O Tc O O Tc O O O Tc O O O O O O O O Tc Tc O O O O Tc O Tc Tc O O O O O", "tags": "010100001111110111111101100110010010111010000111100000100001010011010010121221122121122112221112211121211111221211112211122212121221221222121222111111111111111111111111111111111111111111111111111111", "positions_angstrom": [[3.743, 9.258, 7.134], [8.012, 0.283, 15.023], [0.996, 9.025, 6.293], [3.924, 0.479, 11.506], [5.669, 6.847, 7.3], [3.729, 0.395, 7.348], [1.188, 6.043, 5.973], [9.689, 3.949, 5.742], [8.73, 8.95, 12.191], [5.043, 8.767, 12.51], [7.665, 4.246, 12.251], [8.71, 1.427, 9.181], [1.485, 7.898, 10.314], [1.061, 3.865, 10.938], [6.398, 7.084, 8.725], [8.252, 6.601, 13.313], [3.047, 7.164, 12.363], [7.237, 5.819, 12.308], [0.325, 4.322, 9.579], [9.04, 0.333, 10.329], [5.663, 6.157, 12.614], [3.814, 1.866, 15.175], [3.985, 4.706, 6.095], [6.599, 10.164, 11.039], [5.298, 10.268, 12.003], [5.349, 4.508, 5.169], [6.988, 3.467, 7.003], [8.556, 2.783, 10.108], [10.076, 9.931, 16.883], [10.188, 5.199, 8.408], [9.614, 4.097, 7.369], [2.087, 2.574, 10.732], [8.946, 6.193, 8.692], [3.477, 3.138, 6.333], [1.778, 5.26, 11.374], [4.702, 2.614, 8.415], [4.537, 7.313, 12.976], [9.391, 7.741, 13.07], [3.028, 1.262, 10.347], [4.295, 1.884, 7.03], [8.738, 3.148, 11.684], [2.595, 9.152, 5.985], [4.532, 5.652, 7.345], [8.241, 4.316, 5.037], [0.747, 9.041, 7.903], [4.456, 1.703, 9.562], [1.641, 6.875, 11.599], [8.268, 8.556, 9.637], [0.265, 7.149, 12.434], [8.18, 1.117, 5.998], [0.695, 7.567, 5.626], [9.844, 1.242, 8.008], [0.072, 10.287, 5.804], [0.232, 5.026, 5.156], [2.023, 0.075, 9.792], [2.716, 5.594, 5.57], [6.854, 4.629, 5.851], [5.634, 1.477, 6.218], [7.288, 1.22, 8.409], [10.303, 3.496, 11.925], [9.772, 1.103, 6.356], [8.13, 9.613, 10.84], [5.046, 8.304, 6.798], [3.22, 8.6, 8.527], [7.581, 6.362, 10.858], [7.814, 7.033, 9.44], [6.85, 6.189, 6.361], [1.802, 9.045, 9.183], [0.929, 5.877, 7.584], [10.278, 2.436, 5.558], [4.411, 6.169, 15.734], [7.044, 1.832, 6.913], [7.855, 6.29, 21.683], [2.967, 3.074, 27.951], [5.328, 1.373, 24.622], [1.718, 6.566, 29.537], [5.821, 4.82, 29.961], [1.287, 6.452, 24.275], [2.441, 10.04, 25.933], [0.572, 4.816, 29.963], [1.719, 3.068, 29.537], [4.056, 1.389, 26.205], [8.216, 3.067, 27.951], [6.77, 8.274, 26.093], [6.83, 4.861, 26.155], [9.63, 8.316, 28.433], [6.968, 3.068, 29.538], [3.851, 4.77, 15.136], [2.624, 3.07, 25.859], [0.574, 8.316, 29.957], [4.381, 8.32, 28.433], [5.496, 10.07, 28.147], [6.553, 6.55, 24.285], [5.436, 4.9, 24.685], [9.203, 3.065, 24.371], [0.574, 1.318, 29.96], [8.215, 6.571, 27.95], [9.288, 1.25, 26.285], [1.52, 8.215, 26.068], [5.298, 8.125, 24.503], [3.015, 4.822, 29.909], [7.941, 6.588, 25.864], [0.244, 6.564, 28.147], [8.679, 0.141, 23.982], [4.03, 8.498, 26.094], [1.54, 4.79, 26.133], [7.78, 10.045, 25.903], [9.306, 8.452, 26.087], [0.246, 3.068, 28.147], [2.965, 10.067, 27.949], [10.376, 4.76, 22.534], [9.631, 4.816, 28.434], [4.105, 4.66, 26.254], [8.656, 8.24, 19.917], [0.013, 1.46, 24.648], [1.486, 1.367, 26.157], [8.266, 1.322, 29.909], [1.717, 10.066, 29.534], [0.105, 8.057, 24.457], [1.236, 3.065, 24.334], [3.048, 0.233, 21.253], [9.631, 1.319, 28.433], [5.823, 1.318, 29.962], [6.967, 6.569, 29.536], [7.893, 3.075, 25.882], [3.016, 8.318, 29.908], [2.636, 6.507, 25.843], [3.015, 1.32, 29.902], [3.347, 0.174, 24.049], [8.262, 4.819, 29.906], [4.381, 4.82, 28.434], [9.338, 4.773, 26.322], [8.266, 8.319, 29.909], [8.215, 10.07, 27.952], [0.039, 4.774, 24.626], [5.495, 3.069, 28.149], [2.966, 6.569, 27.95], [5.824, 8.321, 29.96], [6.751, 1.318, 26.114], [0.242, 10.067, 28.147], [0.962, 6.01, 15.425], [4.383, 1.318, 28.431], [6.969, 10.069, 29.538], [5.494, 6.57, 28.146], [9.728, 8.364, 14.517], [1.802, 8.866, 15.681], [4.036, 6.441, 24.435], [8.546, 0.374, 21.176], [7.148, 6.666, 17.444], [4.523, 8.442, 22.621], [8.367, 1.845, 12.651], [1.926, 3.188, 13.701], [7.369, 5.714, 18.812], [10.272, 6.043, 20.423], [6.786, 2.738, 14.958], [3.806, 3.88, 22.266], [6.6, 8.189, 17.876], [2.178, 10.404, 22.637], [0.496, 0.476, 14.503], [9.146, 7.203, 21.136], [5.794, 0.656, 13.308], [7.127, 8.913, 22.27], [0.705, 7.102, 17.933], [8.877, 2.992, 21.314], [9.651, 4.073, 19.035], [1.01, 3.089, 20.749], [6.242, 1.137, 22.506], [3.525, 3.21, 14.21], [9.603, 2.844, 16.378], [9.277, 6.465, 24.413], [7.27, 1.422, 14.061], [1.731, 8.77, 22.567], [5.267, 6.723, 20.402], [0.797, 10.036, 24.599], [9.455, 2.543, 18.04], [3.949, 2.813, 20.993], [6.134, 10.035, 24.487], [0.829, 1.008, 22.569], [8.612, 6.799, 16.637], [1.575, 4.518, 17.629], [3.404, 6.61, 16.925], [5.277, 9.442, 20.04], [2.909, 8.059, 20.248], [4.498, 8.166, 20.811], [7.591, 0.025, 22.487], [7.941, 1.869, 18.342], [5.893, 5.89, 16.305], [3.84, 3.092, 23.982], [2.606, 5.005, 21.969], [1.611, 6.07, 16.978], [5.294, 4.746, 22.467], [0.295, 9.574, 15.414], [10.141, 4.025, 20.94], [6.371, 3.086, 24.427], [9.821, 8.179, 22.468], [4.43, 7.296, 14.59], [0.15, 1.484, 18.57], [4.522, 3.145, 12.852]]}, "structure_after_r2SCAN": {"cell_angstrom": [10.5, 10.5, 35.0], "elements": "Si O Si O Si O Si Si O O O Si O Si O O O Si O O O O Si O Si O O O O Si O O O O O O Si Si Si Si Si O O O O O Si O O O O O O O O O Si O O O Si Si O O O Si O Si O O Si Si O O Hf Hf O O Hf O Hf O O O O Hf Hf O Hf O Hf O O Hf O O O O O Hf O Hf O O O O Hf O O O O Hf O O Hf O O Hf Hf O O Hf O Hf Hf O Hf O O O Hf O O O Hf O O O O O O Hf Hf O O O O O Tc O O O O O O Tc O Tc O Tc O O O O O O O Tc O O Tc O O O Tc O O O O O O O O Tc Tc O O O O Tc O Tc Tc O O O O O", "tags": "010100001111110111111101100110010010111010000111100000100001010011010010121221122121122112221112211121211111221211112211122212121221221222121222111111111111111111111111111111111111111111111111111111", "positions_angstrom": [[3.743, 9.258, 7.134], [8.046, 0.556, 15.179], [0.996, 9.025, 6.293], [3.976, 0.458, 11.506], [5.669, 6.847, 7.3], [3.729, 0.395, 7.348], [1.188, 6.043, 5.973], [9.689, 3.949, 5.742], [8.876, 8.96, 12.106], [5.072, 8.831, 12.7], [7.785, 4.375, 12.185], [8.709, 1.46, 9.185], [1.494, 7.906, 10.314], [1.094, 3.875, 10.927], [6.398, 7.084, 8.725], [8.407, 6.686, 13.34], [3.188, 7.161, 12.248], [7.364, 5.935, 12.339], [0.364, 4.329, 9.559], [9.04, 0.377, 10.33], [5.8, 6.25, 12.702], [3.751, 1.835, 15.108], [3.985, 4.706, 6.095], [6.619, 10.07, 11.068], [5.359, 10.289, 12.081], [5.349, 4.508, 5.169], [6.988, 3.467, 7.003], [8.581, 2.83, 10.081], [9.871, 9.633, 17.19], [10.188, 5.199, 8.408], [9.614, 4.097, 7.369], [2.129, 2.582, 10.742], [8.946, 6.193, 8.692], [3.477, 3.138, 6.333], [1.785, 5.279, 11.373], [4.702, 2.614, 8.415], [4.599, 7.331, 13.023], [9.528, 7.841, 13.09], [3.06, 1.252, 10.383], [4.295, 1.884, 7.03], [8.768, 3.18, 11.675], [2.595, 9.152, 5.985], [4.532, 5.652, 7.345], [8.241, 4.316, 5.037], [0.747, 9.041, 7.903], [4.468, 1.722, 9.571], [1.725, 6.896, 11.605], [8.293, 8.625, 9.537], [0.427, 7.23, 12.529], [8.18, 1.117, 5.998], [0.695, 7.567, 5.626], [9.844, 1.242, 8.008], [0.072, 10.287, 5.804], [0.232, 5.026, 5.156], [2.049, 0.081, 9.794], [2.716, 5.594, 5.57], [6.854, 4.629, 5.851], [5.634, 1.477, 6.218], [7.288, 1.22, 8.409], [10.353, 3.473, 11.905], [9.772, 1.103, 6.356], [8.168, 9.618, 10.811], [5.046, 8.304, 6.798], [3.22, 8.6, 8.527], [7.626, 6.558, 10.898], [7.834, 7.092, 9.424], [6.85, 6.189, 6.361], [1.807, 9.052, 9.192], [0.929, 5.877, 7.584], [10.278, 2.436, 5.558], [4.506, 6.196, 15.856], [7.044, 1.832, 6.913], [7.581, 6.149, 22.086], [2.653, 2.74, 28.534], [5.046, 1.028, 25.228], [1.404, 6.232, 30.12], [5.508, 4.487, 30.544], [1.014, 6.074, 24.84], [2.163, 9.703, 26.521], [0.258, 4.483, 30.547], [1.405, 2.735, 30.12], [3.771, 1.033, 26.826], [7.903, 2.734, 28.535], [6.491, 7.946, 26.688], [6.545, 4.536, 26.715], [9.316, 7.983, 29.016], [6.655, 2.735, 30.121], [4.056, 4.68, 15.472], [2.349, 2.726, 26.416], [0.26, 7.983, 30.541], [4.067, 7.987, 29.016], [5.182, 9.736, 28.731], [6.274, 6.231, 24.858], [5.138, 4.558, 25.23], [8.918, 2.721, 24.954], [0.26, 0.985, 30.543], [7.902, 6.238, 28.534], [9.005, 0.922, 26.878], [1.253, 7.851, 26.635], [5.022, 7.799, 25.106], [2.701, 4.488, 30.493], [7.66, 6.257, 26.418], [-0.07, 6.231, 28.731], [8.406, -0.163, 24.579], [3.76, 8.194, 26.714], [1.234, 4.427, 26.71], [7.514, 9.71, 26.472], [9.033, 8.112, 26.67], [-0.067, 2.735, 28.73], [2.651, 9.734, 28.533], [10.039, 4.346, 23.044], [9.317, 4.483, 29.017], [3.806, 4.336, 26.843], [8.556, 8.121, 20.425], [-0.255, 1.121, 25.223], [1.205, 1.044, 26.739], [7.952, 0.988, 30.492], [1.404, 9.733, 30.118], [-0.132, 7.71, 25.015], [0.962, 2.727, 24.884], [2.797, -0.166, 21.895], [9.318, 0.986, 29.017], [5.509, 0.985, 30.546], [6.653, 6.236, 30.119], [7.604, 2.74, 26.461], [2.702, 7.985, 30.491], [2.341, 6.137, 26.422], [2.701, 0.987, 30.486], [3.094, -0.215, 24.669], [7.949, 4.486, 30.489], [4.067, 4.486, 29.017], [9.049, 4.443, 26.893], [7.952, 7.986, 30.493], [7.901, 9.737, 28.535], [-0.249, 4.425, 25.179], [5.181, 2.736, 28.732], [2.652, 6.236, 28.534], [5.51, 7.988, 30.543], [6.461, 0.962, 26.721], [-0.072, 9.734, 28.731], [1.024, 6.09, 15.901], [4.069, 0.985, 29.015], [6.655, 9.735, 30.122], [5.181, 6.237, 28.729], [9.826, 8.585, 14.494], [1.731, 8.837, 16.038], [3.761, 6.137, 25.048], [8.335, 0.378, 21.862], [7.284, 6.846, 17.518], [4.36, 8.106, 23.188], [8.331, 1.912, 12.615], [1.864, 3.488, 14.033], [7.359, 5.85, 18.872], [10.121, 5.908, 21.08], [6.694, 3.048, 14.765], [3.514, 3.406, 22.783], [6.798, 8.384, 17.958], [1.887, 10.005, 23.249], [0.497, 0.62, 15.197], [8.918, 7.06, 21.669], [5.856, 0.747, 13.303], [6.903, 8.763, 22.635], [0.968, 7.263, 18.393], [8.371, 3.051, 21.461], [9.752, 4.123, 19.446], [0.498, 2.623, 21.24], [5.93, 0.89, 23.121], [3.496, 3.312, 14.369], [9.54, 3.808, 16.602], [9.014, 6.134, 24.969], [7.275, 1.604, 14.127], [1.445, 8.34, 23.298], [5.109, 6.369, 20.98], [0.518, 9.698, 25.228], [9.57, 2.976, 18.034], [3.859, 2.345, 21.542], [5.917, 9.698, 25.012], [0.513, 0.605, 23.176], [8.794, 6.924, 16.791], [1.76, 4.674, 18.094], [3.58, 6.668, 17.107], [5.014, 9.067, 20.537], [2.703, 7.617, 20.873], [4.304, 7.79, 21.378], [7.322, -0.165, 23.064], [8.124, 2.148, 18.192], [6.062, 6.152, 16.292], [3.599, 2.706, 24.618], [2.245, 4.456, 22.469], [1.786, 6.202, 17.391], [4.947, 4.389, 23.12], [0.235, 9.568, 15.764], [9.84, 3.815, 21.376], [6.103, 2.733, 25.048], [9.49, 7.983, 23.078], [4.304, 7.171, 14.603], [0.339, 1.901, 18.047], [4.326, 3.363, 12.902]]}, "run_times": ["melt and quench of 2 cells with the learned potential PET-MAD, 64 runs (198 atoms): 2,517 to 8,341 s each on 4 vCPUs (AMD EPYC, Intel Xeon).", "r²SCAN relaxation, 91 runs (198 atoms): 390 to 1,770 s each on 16 vCPUs (AMD EPYC, Intel Xeon).", "HSE06 single point (198 atoms): 1,706 s on 16 vCPUs (AMD EPYC).", "r²SCAN relaxation, 2 runs (198 atoms): 1,779 to 1,845 s each on 16 vCPUs (AMD EPYC, Intel Xeon)."]}